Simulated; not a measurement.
{"formula": "LaYTe3", "space_group": "Cmcm", "property": "point defect", "of": {"defect": "Zr on La's site"}, "method": {"name": "DD-RSH-CAM supercell at one k-point, with the atoms held where r²SCAN+rVV10 left them after a search in PBEsol, and corrected for its size", "program": "VASP 6.6.1, with our DFT code for the band gap and the permittivities, and pydefect 0.10.1 for the correction", "known_error": "Seventeen donors' levels were 0.19 eV from measured ones on average, but the six deeper than 0.1 eV were 0.4 off and the worst 1.7."}, "notes": ["Charges from +1 to −1 were calculated, in a supercell of 50 atoms whose images lie 10.9 Å apart. There, at one mean-value k-point, away from Γ, VASP relaxed ten defect structures with PBEsol, and then, with r²SCAN+rVV10, the best at each charge that the defect held. A relaxation stops, often at its first step in the second functional, once it is predicted to gain under 4 meV more in the first or 8 meV in the second, and that gain is counted. One that runs out of steps may have up to 50 meV left. The size correction (after Kumagai and Oba) uses a static permittivity of 17 to 20 by axis.", "VASP then ran DD-RSH-CAM on two of the defect's structures and on the perfect cell, with the atoms held. Those are the states that were stable in r²SCAN or might become so, with any other spin that lay lowest in PBEsol but that neither of the two could hold, and the hybrid hasn't tested any other charge. The valence-band top is the perfect cell's highest level, moved by r²SCAN's step from its k-point to the true top, and the gap of 0.6 eV is DD-RSH-CAM's by our DFT code. These values leave out spin–orbit coupling, which narrows the ground state's gap by 0.17 eV. DD-RSH-CAM's share of exact exchange falls from 100% at short range to 11% at long range, which is the inverse of the crystal's electronic permittivity, and is half way between at 0.4 Å.", "Only the nearest neighbours are listed, so longer bonds may be left out.", "A shallow level's depth isn't the hybrid's own, since the model takes its mass and permittivity from the study in r²SCAN.", "The remaining notes are on the crystal's structure and ground state.", "With spin–orbit coupling a gap in r²SCAN+rVV10 is usually too narrow, so it needn't be nearer the real one than the gap without."], "caution": "Some of these results are doubtful; see the notes after them.", "values": {"host_band_gap_eV": 0.61, "stable_charges": [1, 0], "transition_levels": [{"charges": "+1/0", "above_valence_band_eV": 0.59, "below_conduction_band_eV": 0.02, "kind": "shallow donor"}]}, "structure": {"cell": {"a": 4.362, "b": 14.216, "c": 10.85}, "sites": [["La", "4c", 0, 0.25, 0.25], ["Y", "4a", 0, 0, 0], ["Te", "4c", 0, 0.9134, 0.25], ["Te", "8f", 0, 0.3549, 0.562]], "relaxed_in": "r²SCAN+rVV10", "starting_structure": "a calculated one from the Alexandria database"}, "ground_state": {"method": "r²SCAN+rVV10", "program": "our DFT code", "energy_above_hull_meV_per_atom": 5, "magnetic_order": "none"}, "notes_on_the_results": {"notes": ["As the Fermi level rises through the gap, the defect's charge goes from +1 to 0. (+1/0) is shallow: no deeper state of its electron was found, and a hydrogen-like model with a calculated band mass of 0.58 free-electron masses binds it by roughly 0.022 eV. No negative state was found to be stable in the gap.", "Counting from the valence-band top, the study from r²SCAN+rVV10's energies, in HSE06's gap of 0.6 eV, has (+1/0) at 0.54 eV. That puts (+1/0) 0.02 eV below HSE06's conduction-band bottom.", "At a charge of +1, it has 7 Te at 2.97 to 3.29 Å, where La had 8 Te at 3.19 to 3.70 Å (of which 1 Te is now 4.33 Å away), and lies 0.3 Å off the site.", "Where Zr has a partly filled d or f shell, its levels are less sure, since its structures and spins come from semilocal functionals, and a hybrid too can misplace such a shell. Much of the conduction-band bottom lies on La, whose 4f levels r²SCAN+rVV10 misplaces, so the defect's levels are less sure than usual. At a charge of −1 the extra electrons spread widely from each of the search's usual starting structures that settled in PBEsol, whose conduction band lies too low. So four distorted starting structures were relaxed again at a k-point where that band lies 0.50 eV higher. None gave a settled structure with those electrons localised in the gap. A DX centre isn't ruled out.", "The remaining notes are on the crystal's structure and ground state.", "In r²SCAN+rVV10, a gap as narrow as this crystal's is often half the real one, or less."]}, "run_times": {"this_property": ["Our DFT code, r²SCAN DFPT permittivity and Born charges with their ground state (10 atoms, 108 k-points, further k-points of its own for the field's response): 87 s on 16 vCPUs (AMD EPYC).", "Our DFT code, RPA@r²SCAN dielectric matrix at one q-point with its ground state (10 atoms, 3 k-points, 1,403 empty bands, 150 eV screening cutoff): 32 s on 16 vCPUs (AMD EPYC).", "Our DFT code, DD-RSH-CAM single point (10 atoms, 48 k-points): 3.4 min on 16 vCPUs (AMD EPYC).", "Our DFT code, DD-RSH-CAM's screened stand-in single point with band energies (10 atoms, 48 k-points, bands at 1 k-point): 2.6 min on 16 vCPUs (AMD EPYC).", "Our DFT code, r²SCAN single point, 2 runs (10 atoms): 12 s (48 k-points) and 18 s (108 k-points) on 4 vCPUs (AMD EPYC).", "Our DFT code, r²SCAN single point with band energies (10 atoms, 80 k-points, bands at 102 k-points): 14 s on 16 vCPUs (AMD EPYC).", "Our DFT code, r²SCAN single point with band energies (10 atoms, 80 k-points, bands at 19 k-points): 16 s on 4 vCPUs (AMD EPYC).", "Our DFT code, HSE06 single point with band energies (10 atoms, 48 k-points, bands at 1 k-point): 4.0 min on 16 vCPUs (AMD EPYC).", "Our DFT code, r²SCAN single point with band energies (10 atoms, 81 k-points, bands at 4 k-points): 12 s on 4 vCPUs (AMD EPYC).", "Our DFT code, r²SCAN DFPT Γ-point phonons, permittivity and Born charges with their ground state (10 atoms, 108 k-points, further k-points of its own for the field's response): 1.9 min on 16 vCPUs (AMD EPYC).", "pydefect, finite-size charge corrections, 10 runs: 2 to 3 s each on 4 vCPUs (AMD EPYC), summing to 28 s.", "Its runs, timed or not, include those on the perfect crystal, and the semilocal search for the defect's structures."]}}